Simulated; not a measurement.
{"formula": "Mg2ZrO4", "space_group": "C2/m", "property": "Seebeck coefficient against doping and temperature", "of": {"carriers": "electrons"}, "method": {"name": "Boltzmann equation at a constant relaxation time, on r²SCAN's bands with spin–orbit coupling", "program": "The DFT code and BoltzTraP2 26.3.1", "known_error": "In our only tests with gaps over 1 eV in r²SCAN, on three oxides and TiCoSb, whose gaps reach 2.2 eV, it fell short of all 14 measured coefficients, typically by a third."}, "notes": ["BoltzTraP2 interpolated the bands from 359 k-points that symmetry leaves distinct, and misses further points near the edges by about 1 meV.", "Each mass is that of one parabolic band with as many electrons and the same conductivity or Seebeck coefficient.", "The values without an axis are for grains of all orientations side by side. In so low a symmetry the axes are the conductivity's principal ones, which are found anew at each doping and temperature.", "While one sign of carrier conducts, the coefficient depends on how the relaxation time changes with energy, and not on its length. The second set of values has scattering in proportion to the density of states, which in doped crystals missed measurements by more, nearly always falling short, and sometimes had the wrong sign.", "Doping only moves the Fermi level in the static crystal's bands, which is crude at 10²¹ per cm³. Phonon drag and polarons are left out, and whether the crystal can be so doped or so heated isn't calculated.", "The remaining notes are on the crystal's structure and ground state.", "The gap in r²SCAN is typically 20 to 30% too narrow, by our tests."], "caution": "Some of these results are doubtful; see the notes after them.", "values": {"net_doping_per_cm3": [1e+18, 1e+19, 1e+20, 1e+21], "seebeck_coefficient_microvolt_per_K": {"300 K": [-502, -307, -137, -58], "600 K": [-619, -422, -236, -105], "900 K": [-693, -496, -303, -142]}, "seebeck_coefficient_with_scattering_by_density_of_states_microvolt_per_K": {"300 K": [-434, -241, -78, 1], "600 K": [-532, -335, -149, -29], "900 K": [-598, -400, -209, -62]}, "seebeck_coefficient_by_axis_microvolt_per_K": {"best conducting": {"300 K": [-510, -315, -146, -69], "600 K": [-636, -439, -254, -120], "900 K": [-713, -515, -322, -156]}, "second": {"300 K": [-491, -296, -123, -20], "600 K": [-584, -387, -198, -45], "900 K": [-640, -442, -248, -79]}, "third": {"300 K": [-486, -290, -118, -23], "600 K": [-582, -384, -196, -47], "900 K": [-640, -442, -248, -77]}}, "conductivity_over_relaxation_time_1e18_per_ohm_m_s": {"300 K": [0.029, 0.29, 2.7, 18], "600 K": [0.024, 0.24, 2.3, 17], "900 K": [0.02, 0.2, 1.9, 15]}, "conductivity_over_relaxation_time_by_axis_1e18_per_ohm_m_s": {"best conducting": {"300 K": [0.053, 0.53, 5.1, 42], "600 K": [0.048, 0.48, 4.7, 41], "900 K": [0.043, 0.43, 4.2, 38]}, "second": {"300 K": [0.023, 0.23, 2.0, 8.2], "600 K": [0.016, 0.16, 1.4, 6.8], "900 K": [0.011, 0.11, 0.98, 5.6]}, "third": {"300 K": [0.012, 0.11, 0.95, 3.8], "600 K": [0.0078, 0.077, 0.68, 3.3], "900 K": [0.0052, 0.051, 0.47, 2.7]}}, "fermi_level_above_the_conduction_band_bottom_eV": {"300 K": [-0.08, -0.02, 0.06, 0.23], "600 K": [-0.24, -0.12, 0.02, 0.21], "900 K": [-0.42, -0.24, -0.06, 0.17]}, "conductivity_mass_in_electron_masses": {"300 K": [0.97, 0.98, 1.1, 1.6], "600 K": [1.2, 1.2, 1.2, 1.7], "900 K": [1.4, 1.4, 1.5, 1.8]}, "seebeck_mass_in_electron_masses": {"300 K": [1.1, 1.1, 1.2, 2.0], "600 K": [1.3, 1.3, 1.4, 1.9], "900 K": [1.6, 1.6, 1.6, 1.9]}, "highest_power_factor_over_relaxation_time_1e10_W_per_m_K2_s": {"300 K": 6.2, "600 K": 19, "900 K": 31}, "doping_at_that_power_factor_per_cm3": {"300 K": 1e+21, "600 K": 9e+20, "900 K": 1e+21}, "seebeck_coefficient_at_that_power_factor_microvolt_per_K": {"300 K": -58, "600 K": -109, "900 K": -144}, "with_a_coefficient_of_at_least_100_microvolt_per_K": {"highest_power_factor_over_relaxation_time_1e10_W_per_m_K2_s": {"300 K": 5.1}, "doping_at_that_power_factor_per_cm3": {"300 K": 2e+20}, "seebeck_coefficient_at_that_power_factor_microvolt_per_K": {"300 K": -100}}, "gap_of_these_bands_eV": 4.48}, "structure": {"cell": {"a": 10.951, "b": 3.334, "c": 5.15, "beta": 106.15}, "sites": [["Mg", "4i", 0.3546, 0, 0.4812], ["Zr", "2a", 0, 0, 0], ["O", "4i", 0.1634, 0, 0.3231], ["O", "4i", 0.4485, 0, 0.2081]], "relaxed_in": "r²SCAN", "starting_structure": "a calculated one from the Alexandria database"}, "ground_state": {"method": "r²SCAN", "program": "dft", "energy_above_hull_meV_per_atom": 97, "magnetic_order": "none"}, "notes_on_the_results": {"notes": ["The bands have a gap of 4.48 eV, against a gap of 4.48 eV without spin–orbit coupling.", "Within 0.3 eV of their bottom, the conduction bands have minima at Γ (one valley).", "The highest power factor is sought among the dopings of 10¹⁷ to 10²¹ per cm³ that give the coefficient the carriers' own sign, and leave the Fermi level within 0.5 eV of the gap. At 300 K it is still rising at one of those limits. At 300 K its coefficient is under 100 μV/K in size, so the carriers' own conduction of heat would leave a poor thermoelectric."]}, "run_times": {"this_property": ["r²SCAN+SOC single point with band energies, 3 runs (7 atoms, 120 k-points): from 7 s (bands at 53 k-points) to 12 s (bands at 217 k-points) on 16 vCPUs (AMD EPYC), summing to 29 s.", "BoltzTraP2, band interpolation and Boltzmann transport (7 atoms, 7 bands, 359 irreducible k-points): 10 s on 4 vCPUs (AMD EPYC).", "BoltzTraP2, band interpolation and search for valleys (7 atoms, 7 bands, 359 irreducible k-points): 6 s on 4 vCPUs (AMD EPYC).", "Together these used 8.8 vCPU-minutes."]}}